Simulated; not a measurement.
{"material": "amorphous Fe₈₈P₁₂", "nominal_atomic_percent": {"Fe": 88.0, "P": 12.0}, "how_its_cells_were_made": "The learned potential PET-OMat-S 1.0 cooled 4 melts of about 100 atoms (starting temperature 1600 to 1700 K) at 18 K/ps, with its pressure corrected to DFT's, to 45% of their starting temperature, and then to 300 K in a few ps. VASP, in r²SCAN at one k-point, with collinear spin from a ferromagnetic start, then relaxed each glass's atoms and volume at 0 K. So fast a quench leaves more disorder than a real glass has, and the composition may really crystallise or unmix.", "cell": "Number 2 of 4. One cell's values scatter about the glass's.", "atoms_in_the_cell": {"Fe": 88, "P": 12}, "structure": {"method": "A learned potential's quench, relaxed in r²SCAN by VASP.", "cubic_cell_side_angstrom": 10.622, "positions_angstrom": {"Fe": [[2.74, 3.51, 5.07], [1.1, 7.2, 2.39], [2.16, 5.49, 3.82], [0.01, 3.83, 4.78], [0.96, 10.3, 6.42], [5.33, 10.22, 9.18], [4.97, 1.58, 0.14], [0.3, 3.04, 9.23], [5.35, 9.57, 0.98], [4.25, 1.78, 8.47], [6.67, 5.21, 2.02], [6.04, 3.47, 3.82], [6.28, 5.52, 6.06], [1.0, 9.34, 8.86], [4.93, 3.44, 6.27], [8.56, 3.92, 3.26], [7.56, 5.91, 4.18], [2.19, 2.57, 0.1], [9.41, 7.19, 8.88], [3.29, 9.99, 5.09], [5.29, 10.11, 6.62], [10.52, 5.45, 0.21], [2.53, 6.84, 7.85], [3.36, 9.74, 2.32], [1.07, 0.74, 2.13], [0.73, 2.67, 6.8], [7.81, 8.66, 1.2], [7.98, 6.52, 0.07], [7.52, 10.13, 5.49], [2.75, 3.81, 7.75], [7.15, 0.37, 0.24], [8.99, 6.59, 2.29], [0.18, 7.38, 7.03], [5.97, 7.56, 2.55], [0.31, 5.27, 8.31], [4.18, 3.77, 10.21], [1.79, 3.07, 2.78], [0.49, 0.81, 10.42], [9.4, 9.38, 7.39], [5.54, 1.2, 2.44], [3.69, 7.75, 3.85], [1.73, 7.62, 5.25], [10.3, 2.96, 1.06], [4.89, 5.11, 8.09], [10.19, 6.38, 4.52], [9.32, 1.28, 5.94], [5.92, 7.75, 5.22], [5.64, 7.35, 10.54], [2.94, 0.17, 10.29], [4.29, 3.41, 2.11], [1.37, 9.21, 0.82], [1.87, 1.22, 8.4], [6.3, 4.8, 10.16], [6.62, 2.41, 9.23], [0.08, 4.82, 2.55], [7.77, 3.47, 5.47], [1.42, 7.11, 10.06], [7.67, 1.55, 3.94], [3.35, 1.33, 3.8], [7.82, 0.29, 8.3], [8.92, 2.77, 7.71], [7.03, 2.77, 1.23], [9.68, 10.59, 4.03], [5.48, 9.79, 3.87], [4.86, 5.55, 3.78], [2.28, 5.07, 1.35], [7.32, 8.74, 9.5], [3.73, 5.81, 5.92], [8.88, 1.81, 10.01], [5.02, 7.78, 8.07], [3.7, 6.1, 9.84], [8.08, 8.37, 3.83], [7.15, 6.43, 8.28], [1.13, 1.4, 4.7], [8.68, 4.49, 9.36], [1.37, 9.5, 3.71], [5.31, 1.36, 5.02], [6.69, 1.67, 6.83], [9.21, 0.72, 1.59], [10.02, 9.07, 2.3], [9.1, 5.17, 6.74], [9.41, 9.83, 10.08], [3.15, 9.83, 7.77], [8.41, 7.39, 6.07], [3.4, 7.45, 1.49], [1.26, 5.27, 6.15], [3.42, 8.54, 9.88], [3.11, 1.47, 6.36]], "P": [[8.6, 4.54, 1.06], [3.77, 8.12, 6.21], [1.91, 4.72, 9.77], [7.03, 4.11, 7.69], [10.21, 0.81, 8.21], [3.28, 1.36, 1.62], [10.04, 2.13, 3.32], [7.39, 10.29, 2.68], [10.04, 7.73, 0.48], [10.17, 8.72, 5.15], [7.06, 8.72, 7.3], [4.65, 5.53, 1.21]]}}, "density": {"method": "The volume that VASP's r²SCAN gave after the learned potential's quench.", "known_error": "Against 31 measured amorphous metals it was 3% high on average, and its root-mean-square error in a change was 9%.", "g_per_cm3": 7.33}}